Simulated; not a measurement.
{"formula": "Tl3Pu2O7", "space_group": "Cmmm", "property": "magnetic ground state among collinear orders", "method": {"name": "r²SCAN+rVV10", "program": "dft", "known_error": "On compounds of Ce, Yb and the actinides in our tests, it told rightly whether a magnet has a net moment or is an antiferromagnet in 29 of 41, and gave moments to 30 of 43 that have no magnetic order."}, "notes": ["The moments are spins alone, and a site's is that within a sphere whose radius is about 0.4 of its atom's shortest bond.", "A label such as O2 counts that element's sites, in the structure's order.", "The values with spin–orbit coupling rest on a further run, with no atom moved and the spins started along c. All the others leave it out. A small change in an actinide's spin doesn't show that the coupling matters little.", "A partly filled 5f shell has several states in r²SCAN, and a calculation can end in one that is up to 0.1 eV per atom above the lowest, with another gap and another ranking of the magnetic orders.", "The moments on plutonium are the spins alone, without the orbital moment, which opposes the spin and is usually as large or larger. The real moments on plutonium, and their order, may be quite different, or they may vanish.", "The fillings of the 5f orbitals in these states weren't compared, so some of the difference between them may not be a coupling of the spins.", "r²SCAN+rVV10 can give a metal moments that are too large, or that the real one lacks, and can choose the wrong order."], "caution": "Some of these results are doubtful; see the notes after them.", "values": {"magnetic_order": "antiferromagnetic", "kind_of_order_is_decided_in_this_method": true, "net_moment_μB_per_formula_unit": 0.0, "site_moments_μB": {"Pu": [2.35, -2.35], "O2": [0.09, -0.09], "O3": [0.08, -0.08], "O4": [0.21, -0.21]}, "with_spin_orbit": {"sizes_of_spin_moments_μB": {"Pu": 2.15, "O": {"from": 0.0, "to": 0.17}}}, "without_it_on_the_same_k_points": {"sizes_of_spin_moments_μB": {"Pu": 2.35, "O": {"from": 0.0, "to": 0.21}}}, "list_of_orders": [{"order": "spins opposed in all of the Pu–Pu pairs at 4.19 Å, none at 4.31 Å, none at 4.34 Å and none at 6.88 Å", "energy_meV_per_magnetic_atom": -21}, {"order": "the ground state's order (spins opposed in all of the Pu–Pu pairs at 4.19 Å, none at 4.31 Å, none at 4.34 Å and all at 6.88 Å)", "energy_meV_per_magnetic_atom": -21}, {"order": "spins opposed in all of the Pu–Pu pairs at 4.19 Å, all at 4.31 Å, none at 4.34 Å and all at 6.88 Å", "energy_meV_per_magnetic_atom": -17.2}, {"order": "spins opposed in all of the Pu–Pu pairs at 4.19 Å, all at 4.31 Å, none at 4.34 Å and none at 6.88 Å", "energy_meV_per_magnetic_atom": -16.8}, {"order": "parallel spins", "energy_meV_per_magnetic_atom": 0}, {"order": "spins opposed in all of the Pu–Pu pairs at 4.19 Å, all at 4.31 Å, all at 4.34 Å and half at 6.88 Å", "energy_meV_per_magnetic_atom": 50}]}, "structure": {"cell": {"a": 4.342, "b": 21.432, "c": 4.316}, "sites": [["Tl", "2a", 0, 0, 0], ["Tl", "4i", 0, 0.1885, 0], ["Pu", "4j", 0, 0.4022, 0.5], ["O", "2c", 0.5, 0, 0.5], ["O", "4i", 0, 0.402, 0], ["O", "4j", 0, 0.0977, 0.5], ["O", "4j", 0, 0.3144, 0.5]], "relaxed_in": "r²SCAN+rVV10", "starting_structure": "a calculated one from the Alexandria database"}, "ground_state": {"method": "r²SCAN+rVV10", "program": "dft", "energy_above_hull_meV_per_atom": 156}, "notes_on_the_results": {"notes": ["By their coarse meshes of k-points, the list's energies can be several meV off.", "The crystal's strongest bonds, judged by their lengths, formed layers before its relaxation, and now form a three-dimensional network.", "Spins are opposed in all of the Pu–Pu pairs at 4.19 Å and in none at 4.32 Å. The spins form alternating (010) layers, 4.2 to 6.5 Å apart. The pairs that O bridges at over 140° are Pu–O–Pu at 4.19 Å (180°), all opposed; and Pu–O–Pu at 4.32 Å (180°) and 4.34 Å (180°), all parallel.", "This is the lowest state found from 19 collinear starts. The list's distances and energies, per Pu, are from rougher runs with fewer k-points, on the structure relaxed from parallel spins. With the two compared states relaxed and with the full k-points, this state lies 22 meV per Pu below parallel spins. The list leaves out further states, from −15.4 up.", "r²SCAN puts the filled 5f levels of plutonium too high and the empty ones too low, which can close a gap. Such salts are usually insulators, so the real crystal may well have a gap."]}}